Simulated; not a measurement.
{"formula": "La3Pt2Si2N3", "space_group": "I4/mmm", "property": "orbital make-up of the electronic states", "method": {"name": "r²SCAN, with Löwdin's projections of the states", "program": "our DFT code", "known_error": "In our tests on 61 crystals, our DFT code and VASP agreed within 0.05 eV on a centre and 1 point on a share nine times in ten, but another choice of orbitals often changes a share by 10 to 60% of itself, and typically moves a centre by 0.1 eV, or by 0.3 for an early metal's d and 0.7 for a metal's p."}, "notes": ["Our DFT code projects the states on free atoms' orbitals, made orthogonal by Löwdin's method, and our own script averages over energy, so counts and shares are approximate.", "A shell's centre is the mean energy of the middle 80% of its filled states, over all its element's atoms, and its marks are the means around their 10% and 90% points. Its count includes its share of the bonds, so a formally empty shell has one too.", "What a shell has below the lowest energy that is counted, as in the 2s bands of N, O and F, is left out, so its count can be short.", "Energies are from the Fermi level, and states are counted down to −12 eV. A shell may have gaps between its marks, so its centre is a mean and needn't be a level. Weight in a distant band can pull a mark far out, and the centre too.", "Densities of states are of both spins, and are converged to about 5%, except beside narrow peaks and in dips. Those at the Fermi level are averaged over about 0.1 eV, so beside a steep edge they take in its tail.", "The rest of the states lies in shells that aren't named, such as most elements' outer s, or in no orbital, as between the atoms. Most metals' empty p shells aren't projected on, so their neighbours' counts and shares take in part of that weight.", "The d shell of La is wide enough to take in part of the neighbours' states, so its weight in the filled states and at the Fermi level can be too high.", "The f shell of La is empty in the free atom, so its count is mixed in from other states, and its weight in the filled states and at the Fermi level depends much on the projection.", "These states are calculated without spin–orbit coupling, which would split Pt 5d."], "values": {"filled_shells": {"La 5d": {"electrons_per_atom": 1.6, "centre_eV": -2.99, "lower_mark_eV": -5.9, "upper_mark_eV": -0.5}, "La 4f": {"electrons_per_atom": 0.2, "centre_eV": -2.53, "lower_mark_eV": -5.0, "upper_mark_eV": -0.4}, "Pt 5d": {"electrons_per_atom": 8.9, "centre_eV": -4.9, "lower_mark_eV": -7.5, "upper_mark_eV": -2.7}, "Si 3p": {"electrons_per_atom": 2.4, "centre_eV": -5.09, "lower_mark_eV": -8.8, "upper_mark_eV": -1.2}, "N 2p": {"electrons_per_atom": 4.0, "centre_eV": -3.49, "lower_mark_eV": -5.5, "upper_mark_eV": -2.0}}, "states_at_the_fermi_level_per_eV_per_atom": 0.37, "mean_states_per_eV_per_atom_in_ranges_from_the_fermi_level": {"−1.5 to 0 eV": 0.24, "−0.3 to 0 eV": 0.3, "0 to 0.3 eV": 0.41, "0 to 1.5 eV": 0.35}, "shares_at_the_fermi_level_percent": {"La 5d": 42, "Pt 5d": 24, "Si 3p": 14, "La 4f": 7, "N 2p": 6, "the rest": 7}, "states_at_the_fermi_level_per_eV_per_atom_of_its_element": {"La 5d": 0.52, "La 4f": 0.088, "Pt 5d": 0.44, "Si 3p": 0.26, "N 2p": 0.076}}, "structure": {"cell": {"a": 3.922, "c": 22.356}, "sites": [["La", "2a", 0, 0, 0], ["La", "4e", 0, 0, 0.3861], ["Pt", "4d", 0, 0.5, 0.25], ["Si", "4e", 0, 0, 0.1867], ["N", "2b", 0, 0, 0.5], ["N", "4e", 0, 0, 0.1096]], "relaxed_in": "r²SCAN", "starting_structure": "a calculated one, made by putting other elements into a structure from the Materials Project or the Crystallography Open Database and relaxing it with the learned potential PET-OMat"}, "ground_state": {"method": "r²SCAN", "program": "our DFT code", "energy_above_hull_meV_per_atom": 42, "magnetic_order": "none"}, "notes_on_the_results": {"notes": ["Within 1.5 eV of the Fermi level the density of states, per eV and atom and averaged over about 0.1 eV, is highest (0.46) at the upper end of that range. Within 1.5 eV of the Fermi level it is lowest (0.17) at −0.45 eV."]}, "run_times": {"this_property": ["Our DFT code, r²SCAN single point with density of states (10 atoms, 9×9×9 k-mesh, 17×17×17 k-mesh for the density of states): 28 s on 16 vCPUs (AMD EPYC)."]}}